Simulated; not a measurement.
{"formula": "Ti2RuZn", "space_group": "P4/mmm", "property": "electric field gradients and quadrupole couplings", "method": {"name": "r²SCAN", "program": "dft", "known_error": "In our tests on 74 crystals, 83 quadrupole couplings of various elements lay typically 10% from the measured ones, and within 25% four times in five, though small ones can be far off."}, "notes": ["The gradients are for atoms at rest. Vzz is the tensor's principal value of largest size. A coupling is the size of eQVzz/h, for the isotope's tabulated quadrupole moment Q (Stone, IAEA, INDC(NDS)-0833, 2021)."], "caution": "Some of these results are doubtful; see the notes after them.", "structure": {"cell": {"a": 4.378, "c": 3.091}, "sites": [["Ti", "2e", 0, 0.5, 0.5], ["Ru", "1a", 0, 0, 0], ["Zn", "1c", 0.5, 0.5, 0]], "relaxed_in": "r²SCAN", "starting_structure": "a calculated one from the Alexandria database"}, "values": {"sites": {"Ti": {"Vzz_1e21_V_per_m2": -3.16, "asymmetry": 0.98, "isotope": "49Ti", "quadrupole_coupling_size_MHz": 18.9, "highest_NQR_line_MHz": 3.62}, "Ru": {"Vzz_1e21_V_per_m2": 0.01}, "Zn": {"Vzz_1e21_V_per_m2": 0.2, "asymmetry": 0.0, "Vzz_axis": "along c", "isotope": "67Zn", "quadrupole_coupling_size_MHz": 0.589, "highest_NQR_line_MHz": 0.177}}}, "ground_state": {"method": "r²SCAN", "program": "dft", "energy_above_hull_meV_per_atom": 71, "magnetic_order": "none"}, "notes_on_the_results": {"notes": ["At Ti and Ru, a coarser mesh of k-points may change the gradient by up to a quarter, or by 0.04 × 10²¹ V/m² where it is small.", "At Ru the asymmetry comes out as 0.00, and 101Ru's coupling and highest NQR line as 0.143 and 0.043 MHz. Only Vzz is given as a value, and it shows only that the gradient is near zero, since in a metal so small a one may be mostly the k-mesh's noise.", "Where the asymmetry is near 1, Vzz's sign and axis say little."]}, "run_times": {"this_property": ["r²SCAN single point with electric field gradients (4 atoms, 16,200 k-points): 17 s on 16 vCPUs (Intel Xeon).", "r²SCAN single point with electric field gradients (4 atoms, 6,422 k-points): 28 s on 4 vCPUs (Intel Xeon).", "Together these used 6.4 vCPU-minutes."]}}